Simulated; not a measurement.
{"formula": "Y6ScTe8", "space_group": "Fm-3m", "property": "optical response and colour of a metal", "method": {"name": "r²SCAN+rVV10", "program": "dft", "known_error": "In our tests on 21 metals, its reflectance near 633 nm missed the measured one by 4 percentage points in the median, but by 19 to 28 in copper, TiN and AuAl₂, and in an earlier test by 38 in VN."}, "notes": ["The spectrum is that of independent particles, without local fields or spin–orbit coupling. The free electrons' damping isn't calculated, but taken as 0.1 eV. The transitions between bands are smeared by 0.1 eV, and their lifetimes, which would smooth peaks and dips, are left out.", "A reflectance is a flat surface's at normal incidence, and the colour is that of its mirror reflection in daylight. They and ε are means over polarisations. The film is free-standing and has that mean ε, and the sunlight is AM1.5G. The sphere is far smaller than the wavelength, and a value for a range is a mean over photon energy. The dip is the lowest clear local minimum from 390 to 750 nm, and its place is only rough.", "The lowest plasmon is taken as the first energy at which ε₁ rises through zero with an ε₂ under 2, or under 5 if that zero is sharp. The strongest peak of energy loss can lie far higher. Over 8 eV ε₁ often grazes zero, so the plasmon can be many eV wide, and another zero could have counted. Its energy hasn't been tested against measurement."], "caution": "The crystal's structure or ground state is in some doubt; see the notes after the results.", "structure": {"cell": {"a": 12.2}, "sites": [["Y", "24d", 0, 0.25, 0.25], ["Sc", "4a", 0, 0, 0], ["Te", "8c", 0.25, 0.25, 0.25], ["Te", "24e", 0.2476, 0, 0]], "relaxed_in": "r²SCAN+rVV10", "starting_structure": "a calculated one from the Alexandria database"}, "values": {"unscreened_plasma_energy_of_free_electrons_eV": 3.86, "lowest_plasmon_eV": 15.92, "interband_onset_eV": null, "reflectance_percent": {"450 nm": 24, "550 nm": 16, "633 nm": 13, "650 nm": 14}, "permittivity_at_633_nm": {"ε1": 2.0, "ε2": 2.5}, "dip_in_reflectance": {"wavelength_nm": 600, "reflectance_percent": 12}, "interband_ε2": {"0.5 eV": 14, "0.75 eV": 5.6, "1 eV": 2.4, "1.25 eV": 1.8, "1.5 eV": 2.3, "2 eV": 2.2, "3 eV": 5.3, "5 eV": 9.2}, "colour_CIELAB": {"L*": 46, "a*": 0, "b*": -16, "C*": 16}, "sunlight_absorbed_by_an_opaque_piece_percent": 58, "daylight_through_a_10_nm_film_percent": 76, "absorption_of_a_small_sphere_in_water_um2_per_um3": {"400 to 700 nm": 11, "700 to 1350 nm": 25}, "mean_interband_ε2_from_800_to_2500_nm": 4.3}, "ground_state": {"method": "r²SCAN+rVV10", "program": "dft", "energy_above_hull_meV_per_atom": 24, "magnetic_order": "none", "kind_of_order_is_decided_in_this_method": false}, "notes_on_the_results": {"notes": ["The mean ε₁ first rises through zero at 1.62 eV, but with an ε₂ of 2.7 that is too damped to count as a plasmon. With such a loss a zero counts only if its width is under a fifth of its energy, and this one's width is 0.54 eV. The lowest zero that is sharp, or has little loss, is the plasmon at 15.92 eV.", "Up to 8 eV, the mean ε₂ of the transitions between bands has local peaks of 2.6 at 1.8 eV, 5.3 at 3.0 eV and 12 at 4.7 eV. It is already over 1 at 0.3 eV, the lowest energy that is looked at, so no onset is given. A clear window, in which it stays under 1 just above the plasmon, is looked for only where the plasmon lies under 5 eV.", "Between 0.5 and 5 eV, a small sphere of it in water absorbs with its most prominent peak at 1.36 eV, where its cross-section for each volume is 56 μm² per μm³ and ε is −3.5 + 2.6i. The sphere's plasmon needs ε₁ near −3.5 and a small ε₂.", "The remaining notes are on the crystal's structure and ground state.", "The magnetic order is undecided, since the lowest states are too close to rank with confidence."]}, "run_times": {"this_property": ["r²SCAN+rVV10 single point with independent-particle optics (15 atoms, 5×5×5 k-mesh, 261 bands, k·p interpolation between the k-points): 1.9 min on 4 vCPUs (AMD EPYC)."]}}